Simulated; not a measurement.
{"material": "3 layers of BN, stacked as Ab Ba Ab", "series": ["3 layers of BN: the stacking changes"], "method": "Plane-wave PAW DFT in VASP, with static nuclei and a dipole correction, for a free-standing stack. It's relaxed in r²SCAN+rVV10 at 550 eV and 15×15 k-points, and again in each of rev-vdW-DF2, optB86b-vdW and LDA, on that method's own lattice. The lattice is the lone layer's. HSE06-D3(BJ) gives single points on the r²SCAN+rVV10 structures, at 450 eV and 12×12 k-points. Levels are generalised Kohn–Sham ones, on the mesh and the lines of symmetry, or for HSE06 on its mesh and at the main method's edges and valleys. Spin–orbit coupling is left out unless it's named, and starts with spin were tried in r²SCAN+rVV10. Each layer's type of structure is assumed, and it may never have been made in that form. The stacking is chosen, and keeps its threefold symmetry. It needn't be the lowest. The FFT grids are set by hand, so that compared runs share them, and VASP warns wherever one is under its accurate size.", "definitions": "A stacking's letters are its planes' sites from the bottom, with capitals for the anions and a space between layers. Two layers are parallel if the sites run the same way from the first plane of each to its second. The binding energy is against the layers alone on the same lattice, per area of one interface, and a spacing is between the facing planes of atoms. The potential's step is the electrostatic potential in the vacuum above less that below, and so is positive where the dipole points up. An electron's vacuum level is that much higher below than above. The polarisation is the dipole per area, which is ε₀ times the step. The moved electrons are those that cross the middle of a gap as the layers are put together.", "known_errors": ["Against measurements, r²SCAN+rVV10's mean absolute error, as a share of their mean, is 16% for the steps of BN's and four dichalcogenides' parallel stacks of 2 to 6 layers (chiefly Wang et al., arXiv:2108.07659, and Cao et al., arXiv:2407.20303; 14 values, mostly too low; 18% in changes between like cases, with 13 of 16 the right way; mark met); 0.3% for hexagonal layers' lattice constants, against their bulk crystals' (11 values, mostly too high; 2.2% in changes between like cases, with 53 of 53 the right way; mark met); 1.6% for the distances between layers' middles, against their bulk crystals' (13 values, mostly too high; 3.4% in changes between like cases, with 67 of 67 the right way; mark met). The marks are our own, and were set beforehand.", "r²SCAN+rVV10's steps are 10% off measured ones in bilayers and 20% in thicker stacks, for BN and dichalcogenides. It puts MoS₂'s above those of WS₂, MoSe₂ and WSe₂, where the one study of all four puts it lowest.", "The LDA has no long-range dispersion. Its binding energies in an early sample of bilayers differ from r²SCAN+rVV10's by 34% (144 cases, mostly below, and 50% at worst).", "Band edges and gaps weren't checked against measurements. These methods' gaps, HSE06's included, are usually under a free layer's quasiparticle gap."], "layers": [{"layer": "BN", "structure": "a flat honeycomb", "r²SCAN+rVV10": {"own_lattice_constant_A": 2.498, "strain_percent": 0.0, "size_of_its_own_step_V": 0.0}}], "each_layer_against_the_one_below": ["antiparallel", "antiparallel"], "lattice_constant_A": {"r²SCAN+rVV10": 2.498, "rev-vdW-DF2": 2.509, "optB86b-vdW": 2.51, "LDA": 2.489}, "binding_energy_meV_per_A2": {"r²SCAN+rVV10": 20.59, "LDA": 10.05}, "spacings_from_the_bottom_A": {"r²SCAN+rVV10": [3.287, 3.287], "rev-vdW-DF2": [3.285, 3.285], "optB86b-vdW": [3.272, 3.272], "LDA": [3.247, 3.247]}, "potential's_step_mV": {"r²SCAN+rVV10": 0.0, "rev-vdW-DF2": 0.0, "optB86b-vdW": 0.0, "LDA": 0.0, "HSE06-D3(BJ)": 0.0}, "methods_agree_on_its_sign": "too small to tell", "polarisation_pC_per_m": {"r²SCAN+rVV10": 0.0, "rev-vdW-DF2": 0.0, "optB86b-vdW": 0.0, "LDA": 0.0, "HSE06-D3(BJ)": 0.0}, "rise_of_the_mean_potential_at_the_atoms_from_each_layer_to_the_next_mV": {"r²SCAN+rVV10": [23.8, -23.8], "rev-vdW-DF2": [26.9, -26.9], "rev-vdW-DF2 with spin–orbit coupling": [26.9, -26.9], "optB86b-vdW": [22.5, -22.5], "LDA": [16.9, -16.9], "HSE06": [20.7, -20.7]}, "electrons_moved_up_across_each_gap_1e12_per_cm2": {"r²SCAN+rVV10": [-0.16, 0.16]}, "gap_eV": {"r²SCAN+rVV10": 4.951, "rev-vdW-DF2": 4.308, "rev-vdW-DF2 with spin–orbit coupling": 4.308, "optB86b-vdW": 4.321, "LDA": 4.166, "HSE06": 5.671}, "valence_and_conduction_edges_against_the_vacuum_above_eV": {"r²SCAN+rVV10": [-6.081, -1.129], "rev-vdW-DF2": [-6.025, -1.718], "rev-vdW-DF2 with spin–orbit coupling": [-6.025, -1.718], "optB86b-vdW": [-5.993, -1.672], "LDA": [-6.117, -1.952], "HSE06": [-6.614, -0.942]}, "their_places": {"r²SCAN+rVV10": ["0.93 of the way from Γ to K, with 28%, 44% and 28% on the layers from the bottom", "M, with 23%, 54% and 23% on the layers from the bottom"], "rev-vdW-DF2 with spin–orbit coupling": ["0.93 of the way from Γ to K, with 28%, 44% and 28% on the layers from the bottom", "M, with 23%, 54% and 23% on the layers from the bottom"], "HSE06": ["0.93 of the way from Γ to K, with 28%, 44% and 28% on the layers from the bottom", "M, with 23%, 53% and 23% on the layers from the bottom"]}, "r²SCAN+rVV10_structure": {"cell_A": [[2.1632, -1.2489, 0.0], [2.1632, 1.2489, 0.0], [0.0, 0.0, 21.0]], "fractional_positions": {"N": "0.0000 0.0000 0.3434; 0.3333 0.3333 0.5000; 0.0000 0.0000 0.6566", "B": "0.3333 0.3333 0.3435; 0.0000 0.0000 0.5000; 0.3333 0.3333 0.6565"}}, "run_times": ["r²SCAN+rVV10 relaxation in VASP, 4 runs (2 to 6 atoms): 38 to 293 s each on 8 vCPUs (AMD EPYC, Intel Xeon).", "r²SCAN+rVV10 single point and bands in VASP (6 atoms): 65 s on 16 vCPUs (AMD EPYC).", "rev-vdW-DF2 relaxation in VASP, 3 runs (2 to 6 atoms): 44 to 188 s each on 8 vCPUs (AMD EPYC, Intel Xeon).", "rev-vdW-DF2 single point and bands in VASP (6 atoms): 52 s on 16 vCPUs (AMD EPYC).", "rev-vdW-DF2 single point and bands with spin–orbit coupling in VASP (6 atoms): 286 s on 32 vCPUs (AMD EPYC).", "optB86b-vdW relaxation in VASP, 3 runs (2 to 6 atoms): 42 to 199 s each on 8 vCPUs (AMD EPYC, Intel Xeon).", "optB86b-vdW single point and bands in VASP (6 atoms): 63 s on 16 vCPUs (Intel Xeon).", "LDA relaxation in VASP, 3 runs (2 to 6 atoms): 11 to 69 s each on 8 vCPUs (AMD EPYC, Intel Xeon).", "LDA single point and bands in VASP (6 atoms): 25 s on 16 vCPUs (AMD EPYC).", "r²SCAN+rVV10 single points with spin in VASP (6 atoms): 496 s on 8 vCPUs (AMD EPYC).", "r²SCAN+rVV10 single points of the layers, together and alone, in VASP (6 atoms): 251 s on 8 vCPUs (AMD EPYC).", "HSE06-D3(BJ) single point in VASP (6 atoms): 175 s on 32 vCPUs (AMD EPYC)."]}